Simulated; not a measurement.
{"material": "HfO2 with Gd on 6.25% of the cation sites and compensating vacancies on 1.56% of the O sites, as a (111) film at -3% biaxial strain", "series": ["Fluorite oxides with 2 Gd on cation sites and 1 anion vacancy, in a cell of 32 formula units, as a (111) film at -3% strain: the host changes", "HfO2 with 2 X on cation sites and 1 anion vacancy, in a cell of 32 formula units, as a (111) film at -3% strain: the element X changes", "HfO2 with 2 Gd on cation sites and 1 anion vacancy, in a cell of 32 formula units, as a (111) film: the strain changes"], "method": "Plane-wave PAW DFT in our DFT code, with static nuclei, in a neutral periodic cell of 32 formula units, Hf30Gd2O63. Structures were searched with the learned potential PET-MAD, which also proposed the steps, and relaxed on r²SCAN+rVV10's forces at the k-point (¼, ¼, ¼). Values in r²SCAN, PBEsol and LDA are each relaxed again in that functional, on its own lattice, and HSE06's are single points on the r²SCAN+rVV10 structures. Energies, gaps and charges are taken on four k-points that include Γ, after a search for lower electronic states, which also tries spin in the main method, and in the others if the gap is narrow. A gap is between the last filled and the first empty level there, a defect's included. The smooth cutoff is centred at 570 eV, or 510 eV in HSE06. The film is a bulk cell with no surfaces, whose plane is held at this strain from the same composition's stress-free polar phase (positive is tensile). It can stretch and shear out of that plane. The polar phase's long axis is a, its polar and spacer layers alternate along b, and its polar axis is c. Space groups are those of the pure oxides. The starting state was tested for a plateau by relaxing its atoms further, towards 0.001 eV/Å, and then its cell if they moved, and any fall of over 0.5 meV per formula unit was kept. The reversed states and any minimum on a route weren't tested so. The cations are in one fixed quasi-random arrangement. The 4f shell of Gd is held in the core. Coordinations are Hoppe's effective ones, with their weighted bond lengths. The dopants' and vacancies' sites aren't searched again in the reversed state, so it can differ in energy. Uniform reversal is a climbing elastic band on which the rows of anions along c are held in step, as is the ions' net shift along a and b. The atoms are otherwise free. A barrier is its top over the starting state. That top wasn't tested for a second unstable direction, so a lower way may lie beside it. The polarisation is half the charge that a reversal moves along c, by Berry phases. Those phases, and the images' and the reversed state's energies, are at (¼, ¼, ¼). The steepest slope is the field along c at which the band's own path would run downhill throughout. Nothing is relaxed in a field, so it only estimates the intrinsic coercive field. Real films switch by nuclei and moving walls, at lower fields. The free path holds no atoms, and its barrier depends on the cell's size. It was searched with PET-MAD, on which its way between the saddles rests. The other methods have only the saddle that is highest in the main one.", "known_errors": ["The checks against measurements give mean differences, for r²SCAN+rVV10 unless another method is named. Our marks were set beforehand. A value's is in brackets, and changes between compositions or stresses have to be within 50% of their size, with 80% going the right way.", "The polarisation by the tetragonal route, against spontaneous ones inferred from Y-doped HfO2 films: 12% off on 3 values (mark 20%). This met our marks.", "That polarisation, against √3 times the remanent one of (111) HfO2 films with Ce, Y or Zr: 2.1 times as large on 5 values (mark 20%); the changes are 46% off; 2 of 2 go the right way. This missed our marks. A remanent value counts only the part of a film that is polar and switches.", "The steepest slope of a uniform reversal's energy against its polarisation, on the route where it's least, against the coercive fields along c of (111) HfO2 films with Ce, Y or Zr: 7.7 times as large on 5 values (mark 50%). This missed our marks. Films switch by nuclei and moving walls.", "Barriers have no measured values. Other dopants weren't checked, nor the effects of vacancies or strain.", "VASP's r²SCAN+rVV10 differs by 4% on 22 barriers (of 74 meV per formula unit on average).", "In undoped crystals, on 24 barriers (of 106 meV per formula unit on average), the differences from the RPA are 5% for r²SCAN+rVV10, 7% for r²SCAN, 5% for PBEsol, 9% for LDA and 12% for HSE06.", "The free path is searched twice, the second time harder, and the lower sound one is kept. ", "Our DFT code warns that the Berry phases' mesh is coarse, but 2×2×4 k-points changed 15 polarisations by 0.3% at most.", "Another quasi-random arrangement of the dopants changed 48 uniform barriers by 11% on average, and 37 meV per formula unit at most."], "doubts": ["Some of these results are doubtful; see the notes after them."], "starting_state": {"r²SCAN+rVV10": {"a_b_c_A": [5.179, 4.987, 5.043], "angles_deg": [87.5, 87.7, 87.9], "volume_per_cation_site_A3": 32.48, "by_element": {"Gd": {"coordination": 6.4, "bond_A": 2.268, "bader_charge_e": 2.19}, "Hf": {"coordination": 6.6, "bond_A": 2.107, "bader_charge_e": 2.72}, "O": {"coordination": 3.4, "bond_A": 2.112, "bader_charge_e": -1.36}}, "mean_anion_shifts_from_fluorite_A": {"tetragonal_along_a": 0.334, "polar_along_c": 0.284, "antipolar_along_c": 0.28}, "mean_stress_in_the_plane_GPa": -12.9}, "gap_eV": {"r²SCAN+rVV10": 3.73, "HSE06": 4.82}}, "uniform_reversal": {"by the tetragonal structure": {"motion": "The threefold oxygens go back through their fluorite sites, and the same layers end polar.", "barrier_meV_per_formula_unit": {"r²SCAN+rVV10": 47.1, "r²SCAN": 43.9, "PBEsol": 41.4, "LDA": 42.3, "HSE06": 34.6}, "polarisation_uC_per_cm2": {"r²SCAN+rVV10": 52.6, "r²SCAN": 50.6, "PBEsol": 52.4, "LDA": 54.4}, "steepest_slope_as_a_field_there_and_back_MV_per_cm": {"r²SCAN+rVV10": [6.2, 7.1], "r²SCAN": [8.6, 6.5], "PBEsol": [5.9, 6.5], "LDA": [7.6, 6.8]}, "reversed_state's_energy_meV_per_formula_unit": {"r²SCAN+rVV10": 29.4, "r²SCAN": 29.1, "PBEsol": 26.0, "LDA": 25.9}, "r²SCAN+rVV10": {"band": "It began as a straight one by the undistorted tetragonal structure, since a band by way of the relaxed tetragonal minimum was higher.", "polarisation_normal_to_the_film_uC_per_cm2": 31.7, "anions'_mean_travel_against_the_cations_A": 0.553, "effective_charge_of_an_anion_over_that_travel_e": -1.96, "images": {"charge_switched_uC_per_cm2": [0.0, 1.1, 8.1, 16.9, 26.7, 36.4, 44.9, 48.0, 49.0, 51.3, 52.6, 63.0, 75.3, 86.4, 96.0, 105.1], "energy_meV_per_formula_unit": [0.0, 1.7, 5.7, 13.2, 18.4, 16.2, 12.3, 12.2, 16.9, 16.9, 17.0, 26.2, 40.2, 47.1, 38.3, 29.4], "largest_force_left_eV_per_A": 0.08}}, "top": {"r²SCAN+rVV10": {"a_b_c_A": [5.206, 5.029, 5.049], "angles_deg": [87.0, 87.4, 87.2], "volume_per_cation_site_A3": 32.93, "by_element": {"Gd": {"coordination": 6.4, "bond_A": 2.255, "bader_charge_e": 2.19}, "Hf": {"coordination": 6.4, "bond_A": 2.108, "bader_charge_e": 2.72}, "O": {"coordination": 3.3, "bond_A": 2.115, "bader_charge_e": -1.37}}, "mean_anion_shifts_from_fluorite_A": {"tetragonal_along_a": 0.3, "polar_along_c": -0.167, "antipolar_along_c": -0.143}, "mean_stress_in_the_plane_GPa": -10.2}, "gap_eV": {"r²SCAN+rVV10": 4.11, "HSE06": 5.23}}}, "with the layers changing roles": {"motion": "The spacer layers turn polar as the polar ones turn into spacers. Halfway is the Pbcn structure, or the tetragonal one where the antipolar shift vanishes.", "barrier_meV_per_formula_unit": {"r²SCAN+rVV10": 49.8, "LDA": 45.9, "HSE06": 37.5}, "polarisation_uC_per_cm2": {"r²SCAN+rVV10": 54.6, "r²SCAN": 52.3, "PBEsol": 54.4, "LDA": 56.8}, "steepest_slope_as_a_field_there_and_back_MV_per_cm": {"r²SCAN+rVV10": [8.7, 8.7], "LDA": [11.6, 8.0]}, "reversed_state's_energy_meV_per_formula_unit": {"r²SCAN+rVV10": 20.0, "r²SCAN": 20.6, "PBEsol": 20.5, "LDA": 21.3}, "no_field": "In r²SCAN and PBEsol the band takes another way, or is too irregular for one.", "antipolar_shift_near_halfway_A": {"r²SCAN+rVV10": 0.02, "r²SCAN": 0.01, "PBEsol": -0.01, "LDA": 0.02}, "r²SCAN+rVV10": {"polarisation_normal_to_the_film_uC_per_cm2": 32.9, "anions'_mean_travel_against_the_cations_A": 0.575, "effective_charge_of_an_anion_over_that_travel_e": -1.96, "images": {"charge_switched_uC_per_cm2": [0.0, 6.6, 19.2, 31.2, 43.3, 48.1, 51.8, 56.4, 64.2, 73.2, 82.5, 97.9, 109.2], "energy_meV_per_formula_unit": [0.0, 3.9, 13.1, 16.4, 10.8, 13.9, 12.8, 17.5, 29.6, 44.1, 50.0, 34.6, 20.0], "largest_force_left_eV_per_A": 0.08}}, "top": {"r²SCAN+rVV10": {"a_b_c_A": [5.202, 5.029, 5.053], "angles_deg": [86.9, 87.4, 87.2], "volume_per_cation_site_A3": 32.93, "by_element": {"Gd": {"coordination": 6.8, "bond_A": 2.281, "bader_charge_e": 2.19}, "Hf": {"coordination": 6.3, "bond_A": 2.105, "bader_charge_e": 2.72}, "O": {"coordination": 3.2, "bond_A": 2.114, "bader_charge_e": -1.37}}, "mean_anion_shifts_from_fluorite_A": {"tetragonal_along_a": 0.29, "polar_along_c": -0.144, "antipolar_along_c": 0.139}, "mean_stress_in_the_plane_GPa": -10.0}, "gap_eV": {"r²SCAN+rVV10": 4.04, "HSE06": 5.14}}}, "across the cation planes": {"motion": "The threefold oxygens go on through a plane of cations, by the Pbcm structure. That moves charge the opposite way to the other two routes.", "barrier_meV_per_formula_unit": {"r²SCAN+rVV10": 135.3, "r²SCAN": 150.1, "PBEsol": 139.1, "LDA": 134.0, "HSE06": 161.6}, "polarisation_uC_per_cm2": {"r²SCAN+rVV10": 65.1, "r²SCAN": 67.1, "PBEsol": 65.9, "LDA": 65.6}, "steepest_slope_as_a_field_there_and_back_MV_per_cm": {"r²SCAN+rVV10": [14.9, 14.9], "r²SCAN": [15.7, 16.2], "PBEsol": [15.1, 15.6], "LDA": [15.1, 15.5]}, "reversed_state's_energy_meV_per_formula_unit": {"r²SCAN+rVV10": 11.4, "r²SCAN": 12.4, "PBEsol": 11.8, "LDA": 11.4}, "r²SCAN+rVV10": {"polarisation_normal_to_the_film_uC_per_cm2": 39.3, "anions'_mean_travel_against_the_cations_A": 0.66, "effective_charge_of_an_anion_over_that_travel_e": -2.03, "images": {"charge_switched_uC_per_cm2": [0.0, 7.1, 16.3, 29.7, 46.7, 66.3, 84.1, 100.0, 113.2, 123.1, 130.3], "energy_meV_per_formula_unit": [0.0, 7.9, 34.9, 72.4, 115.7, 135.5, 119.7, 82.0, 42.5, 18.3, 11.4], "largest_force_left_eV_per_A": 0.04}}, "top": {"r²SCAN+rVV10": {"a_b_c_A": [5.207, 4.954, 4.957], "angles_deg": [88.8, 88.3, 87.9], "volume_per_cation_site_A3": 31.93, "by_element": {"Gd": {"coordination": 6.4, "bond_A": 2.296, "bader_charge_e": 2.18}, "Hf": {"coordination": 6.1, "bond_A": 2.097, "bader_charge_e": 2.71}, "O": {"coordination": 3.1, "bond_A": 2.094, "bader_charge_e": -1.36}}, "mean_anion_shifts_from_fluorite_A": {"tetragonal_along_a": 0.362, "polar_along_c": 0.611, "antipolar_along_c": 0.613}, "mean_stress_in_the_plane_GPa": -10.3}, "gap_eV": {"r²SCAN+rVV10": 3.68, "HSE06": 4.73}}}}, "easiest_uniform_route": {"r²SCAN+rVV10": "by the tetragonal structure", "LDA": "by the tetragonal structure", "HSE06": "by the tetragonal structure"}, "lowest_free_path_found": {"search": "PET-MAD relaxed 14 paths, towards 3 reversed states. The one that was kept, by its r²SCAN+rVV10 top, began as the route with the layers changing roles, taken as a moving front. It has 2 high summits in PET-MAD, of which r²SCAN+rVV10 refined 1.", "barrier_meV_per_formula_unit": null}, "changes": {"from": "HfO2 with Gd on 6.25% of the cation sites and compensating vacancies on 1.56% of the O sites, as a (111) film at 0% biaxial strain", "the barrier to uniform reversal by the tetragonal structure, in meV per formula unit": {"r²SCAN+rVV10": -12.2, "r²SCAN": -14.2, "PBEsol": -13.8, "LDA": -12.6, "HSE06": -19.0, "methods_agree_on_the_sign": "yes"}, "the barrier to uniform reversal with the layers changing roles, in meV per formula unit": {"r²SCAN+rVV10": -16.4, "LDA": -13.0, "HSE06": -24.2, "methods_agree_on_the_sign": "yes among these, but there is no value in r²SCAN and PBEsol"}, "the barrier to uniform reversal across the cation planes, in meV per formula unit": {"r²SCAN+rVV10": -25.2, "r²SCAN": -21.4, "PBEsol": -21.5, "LDA": -25.4, "HSE06": -24.2, "methods_agree_on_the_sign": "yes"}, "the polarisation that reverses by the tetragonal structure, in μC/cm²": {"r²SCAN+rVV10": 3.5, "r²SCAN": 3.3, "PBEsol": 3.0, "LDA": 2.8, "methods_agree_on_the_sign": "yes"}, "the polarisation that reverses across the cation planes, in μC/cm²": {"r²SCAN+rVV10": -1.8, "r²SCAN": -1.1, "PBEsol": -1.0, "LDA": -1.2, "methods_agree_on_the_sign": "yes"}}, "r²SCAN+rVV10_structure_at_the_top_by_the_tetragonal_structure": {"cell_A": [[10.406, 0.283, 0.244], [0.219, 10.053, 0.244], [0.219, 0.283, 10.091]], "fractional_positions": {"Gd": "0.9876 0.0058 0.0254; 0.2559 0.5010 0.2831", "Hf": "0.9830 0.0088 0.5337; 0.0135 0.2385 0.2818; 0.0077 0.2539 0.7786; 0.9915 0.5108 0.0322; 0.9830 0.5086 0.5310; 0.0118 0.7427 0.2802; 0.0138 0.7452 0.7806; 0.2601 0.0052 0.2804; 0.2616 0.0054 0.7815; 0.2337 0.2356 0.0160; 0.2432 0.2483 0.5362; 0.2638 0.5108 0.7897; 0.2441 0.7515 0.0345; 0.2390 0.7438 0.5304; 0.4949 0.0053 0.0185; 0.4815 0.0019 0.5218; 0.5102 0.2328 0.2847; 0.4957 0.2487 0.7722; 0.5120 0.5156 0.0118; 0.4880 0.5026 0.5239; 0.5117 0.7356 0.2800; 0.5021 0.7471 0.7655; 0.7661 0.0105 0.2867; 0.7613 0.0255 0.7838; 0.7320 0.2538 0.0384; 0.7438 0.2554 0.5348; 0.7671 0.5076 0.2842; 0.7675 0.5248 0.7858; 0.7378 0.7578 0.0337; 0.7452 0.7582 0.5272", "O": "0.1384 0.1165 0.1535; 0.1069 0.0945 0.3991; 0.1403 0.1087 0.6503; 0.1208 0.1261 0.8976; 0.1048 0.3647 0.1266; 0.1644 0.3293 0.3743; 0.0823 0.3552 0.6177; 0.1627 0.3583 0.8664; 0.1364 0.6158 0.1446; 0.1087 0.6121 0.4099; 0.1434 0.6077 0.6557; 0.1168 0.6148 0.9044; 0.0909 0.8516 0.1319; 0.1770 0.8426 0.3646; 0.0785 0.8501 0.6154; 0.1644 0.8559 0.8732; 0.3847 0.1592 0.1483; 0.3556 0.1302 0.4032; 0.3918 0.1318 0.6528; 0.3605 0.1297 0.8968; 0.4184 0.3792 0.3873; 0.3367 0.3850 0.6396; 0.4020 0.3847 0.9075; 0.3969 0.6280 0.1451; 0.3668 0.6382 0.4058; 0.3932 0.6299 0.6539; 0.3666 0.6367 0.8994; 0.3286 0.9090 0.1126; 0.4217 0.8961 0.3668; 0.3295 0.8870 0.6255; 0.4184 0.8948 0.8698; 0.6351 0.1067 0.1545; 0.6141 0.1045 0.4084; 0.6368 0.1242 0.6565; 0.6057 0.1443 0.9072; 0.5619 0.3573 0.1306; 0.6715 0.3469 0.3660; 0.5861 0.3637 0.6304; 0.6589 0.3942 0.8939; 0.6460 0.6090 0.1499; 0.6143 0.6035 0.4030; 0.6454 0.6210 0.6530; 0.6172 0.6450 0.8998; 0.5691 0.8460 0.1173; 0.6697 0.8448 0.3570; 0.5802 0.8558 0.6128; 0.6605 0.8899 0.8865; 0.8789 0.1517 0.1587; 0.8610 0.1400 0.4054; 0.8931 0.1504 0.6507; 0.8512 0.1621 0.8961; 0.8318 0.4033 0.1177; 0.9210 0.3962 0.3759; 0.8274 0.4048 0.6281; 0.9252 0.4138 0.8677; 0.8926 0.6417 0.1538; 0.8586 0.6363 0.4021; 0.8944 0.6510 0.6500; 0.8634 0.6522 0.9027; 0.8212 0.8973 0.1271; 0.9189 0.8942 0.3769; 0.8146 0.9160 0.6122; 0.9172 0.9075 0.8466"}}, "notes_on_the_results": {"doubts": ["In r²SCAN the band with the layers changing roles settled on another way than in r²SCAN+rVV10, so its top (46.2 meV per formula unit) isn't counted as this route's barrier.", "In PBEsol the band with the layers changing roles settled on another way than in r²SCAN+rVV10, so its top (45.3 meV per formula unit) isn't counted as this route's barrier.", "The structure found as the free path's top lies no higher than an end of its path in r²SCAN+rVV10 (2.2 meV per formula unit) and HSE06 (-19.3 meV per formula unit), so no barrier is given.", "r²SCAN+rVV10 found no saddle near the free path's top, which was only relaxed across PET-MAD's path, and wasn't relaxed in other functionals.", "The free path's top lies at 0.87 eV a cell in PET-MAD and 0.08 in r²SCAN+rVV10, where an atom has moved 0.62 Å from the path. So the search is a poor guide here, and it wasn't tested that this saddle still joins the two states."]}, "run_times": ["tighter r²SCAN+rVV10 relaxations of the phases in our DFT code, 5 runs (95 atoms): 76 to 99 s each on 8 vCPUs (AMD EPYC, AMD EPYC 9755).", "one route's r²SCAN+rVV10 relaxations and elastic bands in our DFT code, with starts and steps from PET-MAD, 4 runs (95 atoms): 1,184 to 2,726 s each on 8 vCPUs (AMD EPYC 9755).", "a search for paths with PET-MAD, and its r²SCAN+rVV10 saddles in our DFT code, 2 runs (95 atoms): 2,810 to 2,951 s each on 16 vCPUs (Intel Xeon 6975P-C, Intel Xeon Platinum 8259CL).", "r²SCAN+rVV10 single points in our DFT code, with a search for lower electronic states and Bader charges (95 atoms): 2,564 s on 8 vCPUs (AMD EPYC 9755).", "the phases, bands and saddle relaxed again in r²SCAN, in our DFT code, with steps from PET-MAD (95 atoms): 3,057 s on 8 vCPUs (AMD EPYC 9755).", "tighter r²SCAN relaxations of the phases in our DFT code (95 atoms): 246 s on 8 vCPUs (AMD EPYC 9755).", "r²SCAN single points in our DFT code, with a search for lower electronic states (95 atoms): 838 s on 8 vCPUs (AMD EPYC 9755).", "the phases, bands and saddle relaxed again in PBEsol, in our DFT code, with steps from PET-MAD (95 atoms): 2,101 s on 8 vCPUs (AMD EPYC 9755).", "tighter PBEsol relaxations of the phases in our DFT code (95 atoms): 209 s on 8 vCPUs (AMD EPYC 9755).", "PBEsol single points in our DFT code, with a search for lower electronic states (95 atoms): 624 s on 8 vCPUs (AMD EPYC 9755).", "the phases, bands and saddle relaxed again in LDA, in our DFT code, with steps from PET-MAD (95 atoms): 1,849 s on 8 vCPUs (AMD EPYC 9755).", "tighter LDA relaxations of the phases in our DFT code (95 atoms): 167 s on 8 vCPUs (AMD EPYC 9755).", "LDA single points in our DFT code, with a search for lower electronic states (95 atoms): 546 s on 8 vCPUs (Intel Xeon 6975P-C).", "HSE06 single points in our DFT code, with a search for lower electronic states (95 atoms): 72 s on one H100.", "r²SCAN+rVV10 single points in our DFT code, with a search for lower electronic states and Berry phases (95 atoms): 3,266 s on 8 vCPUs (AMD EPYC 9755).", "r²SCAN single points in our DFT code, with a search for lower electronic states and Berry phases (95 atoms): 3,160 s on 8 vCPUs (AMD EPYC 9755).", "PBEsol single points in our DFT code, with a search for lower electronic states and Berry phases (95 atoms): 2,505 s on 8 vCPUs (AMD EPYC 9755).", "LDA single points in our DFT code, with a search for lower electronic states and Berry phases (95 atoms): 1,708 s on 8 vCPUs (AMD EPYC 9755)."]}